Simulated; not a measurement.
{"formula": "Tl2NpS2Cl2", "space_group": "C2/m", "property": "altermagnetism and spin splitting", "method": {"name": "r²SCAN+rVV10", "program": "dft", "known_error": "Its classing of a given order agreed with a second analysis for all 137 antiferromagnets in our tests, so it is as sure as the calculated order and structure."}, "notes": ["The values leave out spin–orbit coupling.", "The remaining notes are on the crystal's structure and ground state.", "A partly filled 5f shell has several states in r²SCAN, and a calculation can end in one that is up to 0.1 eV per atom above the lowest, with another gap and another ranking of the magnetic orders. An order of the 5f electrons can distort a crystal far more here than it really does: in our tests it strained a cubic one by 3.5%.", "The moments on neptunium are the spins alone, without the orbital moment, which opposes the spin and is usually as large or larger. The real moments on neptunium, and their order, may be quite different, or they may vanish.", "r²SCAN puts the filled 5f levels of neptunium too high and the empty ones too low, so the real gap may be much wider than r²SCAN's.", "With spin–orbit coupling a gap in r²SCAN+rVV10 is usually too narrow, so it needn't be nearer the real one than the gap without.", "r²SCAN+rVV10 can choose the wrong magnetic order, or give one to a crystal that really has none."], "structure": {"cell": {"a": 14.994, "b": 5.294, "c": 5.243, "beta": 95.85}, "sites": [["Tl", "4i", 0.3651, 0, 0.4509], ["Np", "2a", 0, 0, 0], ["S", "2b", 0, 0.5, 0], ["S", "2c", 0, 0, 0.5], ["Cl", "4i", 0.1761, 0, 0.0511]], "relaxed_in": "r²SCAN+rVV10", "starting_structure": "a calculated one from the Alexandria database"}, "values": {"is_altermagnet": false, "largest_spin_moment_within_a_sphere_μB": 2.88}, "ground_state": {"method": "r²SCAN+rVV10", "program": "dft", "energy_above_hull_meV_per_atom": 67, "magnetic_order": "antiferromagnetic"}, "notes_on_the_results": {"notes": ["In the calculated order, spins are opposed in all of the Np–Np pairs at 5.24 Å and in all at 5.29 Å. The real crystal's pattern can be another.", "It isn't an altermagnet, since a translation takes one spin's atoms to the other's, which makes the two spins' bands the same at every k-point. None of the orders that were searched is one.", "The remaining notes are on the crystal's structure and ground state.", "The crystal's relaxation began in space group I4/mmm with 7 atoms in the primitive cell, and didn't keep that symmetry."]}}